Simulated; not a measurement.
{"formula": "CrSb2", "space_group": "Pnnm", "property": "shifts of the vibrations at Γ with pressure", "method": {"name": "harmonic modes at Γ, from force constants by displacements in r²SCAN, in cells with 2% less and more volume, with the shape and atoms relaxed, in the same magnetic order", "program": "The DFT code, with our own scripts for the modes and their slopes", "known_error": "In our only test on a metal, Sb, the slope was nearly twice the measured one, while in 14 insulators without moments, half of 62 measured slopes, all under 10 cm⁻¹ per GPa, were met within 0.4."}, "notes": ["A Grüneisen parameter is −d ln ν/d ln V, and a slope is that times the frequency over the bulk modulus, both at zero pressure and 0 K.", "In our tests, two codes' Grüneisen parameters differed by up to 0.15 for lines above 170 cm⁻¹, and mostly by up to 0.4 for those from 90 to 150, and none under 90 was compared. For a line near 90 cm⁻¹ that pressure softens fast, they were −5.9 and −4.4.", "In our tests on 20 non-magnetic metals in r²SCAN, 1.5 times the k-points along each axis changed the highest line's Grüneisen parameter by 3% or less in 18, and by 10 and 14% in the other two.", "The magnetic order lowers the symmetry, and so splits some lines. Their means are given.", "The k-points can move a metal's low modes far: in our tests a denser mesh raised one by half in one metal, and made a large imaginary one real in another.", "The values leave out spin–orbit coupling.", "The remaining notes are on the crystal's structure and ground state.", "r²SCAN puts the magnetic metals Cr, Fe and Co too low in energy beside many of their compounds, so one that has been made can seem unstable, most of all where that element is among its competing phases.", "r²SCAN can give a metal moments that are too large, or that the real one lacks, and can choose the wrong order.", "r²SCAN's large moments on Cr made several metals' volumes over 5% too large in our tests."], "caution": "Some of these results are doubtful; see the notes after them.", "structure": {"cell": {"a": 6.086, "b": 6.952, "c": 3.323}, "sites": [["Cr", "2a", 0, 0, 0], ["Sb", "4g", 0.1766, 0.3649, 0]], "relaxed_in": "r²SCAN", "starting_structure": "a measured one from the Crystallography Open Database"}, "values": {"highest_mode_slope_cm-1_per_GPa": 7.1, "highest_mode_gruneisen_parameter": 1.8, "least_gruneisen_parameter_of_modes_from_50_cm-1": 0.6, "modes": [{"frequency_cm-1": 66, "symmetry": "Au", "allowed_in": "neither Raman nor infrared", "gruneisen_parameter": 0.6, "slope_cm-1_per_GPa": 0.6, "kinetic_energy_and_motion": "Sb 92%"}, {"frequency_cm-1": 79, "symmetry": "B2u", "allowed_in": "infrared", "gruneisen_parameter": 0.7, "slope_cm-1_per_GPa": 0.8, "kinetic_energy_and_motion": "Sb 90%"}, {"frequency_cm-1": 87, "symmetry": "B3g", "allowed_in": "Raman", "gruneisen_parameter": 1.2, "slope_cm-1_per_GPa": 1.6, "kinetic_energy_and_motion": "Sb 100%"}, {"frequency_cm-1": 87, "symmetry": "B2g", "allowed_in": "Raman", "gruneisen_parameter": 1.2, "slope_cm-1_per_GPa": 1.5, "kinetic_energy_and_motion": "Sb 100%"}, {"frequency_cm-1": 97, "symmetry": "B3u", "allowed_in": "infrared", "gruneisen_parameter": 0.8, "slope_cm-1_per_GPa": 1.1, "kinetic_energy_and_motion": "Sb 91%"}, {"frequency_cm-1": 132, "symmetry": "B1g", "allowed_in": "Raman", "gruneisen_parameter": 1.6, "slope_cm-1_per_GPa": 3.2, "kinetic_energy_and_motion": "Sb 100%"}, {"frequency_cm-1": 142, "symmetry": "Ag", "allowed_in": "Raman", "gruneisen_parameter": 1.5, "slope_cm-1_per_GPa": 3.2, "kinetic_energy_and_motion": "Sb 100%"}, {"frequency_cm-1": 158, "symmetry": "Ag", "allowed_in": "Raman", "gruneisen_parameter": 0.9, "slope_cm-1_per_GPa": 2.1, "kinetic_energy_and_motion": "Sb 100%; stretches Sb–Sb"}, {"frequency_cm-1": 170, "symmetry": "B1g", "allowed_in": "Raman", "gruneisen_parameter": 1.03, "slope_cm-1_per_GPa": 2.6, "kinetic_energy_and_motion": "Sb 100%; stretches Sb–Sb"}, {"frequency_cm-1": 184, "symmetry": "B1u", "allowed_in": "infrared", "gruneisen_parameter": 1.64, "slope_cm-1_per_GPa": 4.5, "kinetic_energy_and_motion": "Cr 82%, Sb 18%; stretches Cr–Sb"}, {"frequency_cm-1": 187, "symmetry": "Au", "allowed_in": "neither Raman nor infrared", "gruneisen_parameter": 1.8, "slope_cm-1_per_GPa": 5.0, "kinetic_energy_and_motion": "Cr 92%; stretches Cr–Sb"}, {"frequency_cm-1": 220, "symmetry": "B2u", "allowed_in": "infrared", "gruneisen_parameter": 1.72, "slope_cm-1_per_GPa": 5.7, "kinetic_energy_and_motion": "Cr 94%; stretches Cr–Sb"}, {"frequency_cm-1": 222, "symmetry": "B3u", "allowed_in": "infrared", "gruneisen_parameter": 1.9, "slope_cm-1_per_GPa": 6.3, "kinetic_energy_and_motion": "Cr 96%; stretches Cr–Sb"}, {"frequency_cm-1": 251, "symmetry": "B3u", "allowed_in": "infrared", "gruneisen_parameter": 1.78, "slope_cm-1_per_GPa": 6.7, "kinetic_energy_and_motion": "Cr 77%, Sb 23%; stretches Cr–Sb"}, {"frequency_cm-1": 261, "symmetry": "B2u", "allowed_in": "infrared", "gruneisen_parameter": 1.8, "slope_cm-1_per_GPa": 7.1, "kinetic_energy_and_motion": "Cr 78%, Sb 22%; stretches Cr–Sb"}], "bulk_modulus_GPa": 67, "percent_change_of_axes_for_1_percent_of_volume": {"a": 0.29, "b": 0.32, "c": 0.38}}, "measured": ["Measured on CrSb2 (I4/mcm): bulk modulus 77 GPa (synchrotron powder XRD in a diamond anvil cell)."], "ground_state": {"method": "r²SCAN", "program": "dft", "energy_above_hull_meV_per_atom": 16, "magnetic_order": "antiferromagnetic"}, "notes_on_the_results": {"notes": ["If it's really a metal, free electrons largely hide the infrared lines.", "A separate calculation of its harmonic spectrum, by frozen waves, found no imaginary mode at its own wavevectors.", "The remaining notes are on the crystal's structure and ground state.", "In its magnetic order, a distortion strains the crystal by up to 0.2% and shifts atoms by up to 0.02 Å, which is averaged out in the structure that is given."]}, "run_times": {"this_property": ["r²SCAN relaxation in a fixed cell, 7 runs (12 atoms, 308 k-points, spin-polarised): from 18 s (1 step) to 83 s (4 steps) on 16 vCPUs (AMD EPYC), summing to 5.9 min.", "r²SCAN finite-difference Γ-point phonons with their ground state, 3 runs (12 atoms, 308 k-points, spin-polarised): 34 to 37 min each on 16 vCPUs (Intel Xeon), summing to 1.8 h.", "Together these used 30 vCPU-hours."]}}